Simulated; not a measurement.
{"layers_of": "Si", "formula": "Si", "series": "Only the coverage changes.", "face": "Rh(100)", "about": "Part of a network of reactions for the thermal atomic layer deposition of Rh on itself. The slab was cut from the crystal at rev-vdW-DF2's lattice (a = 3.811 Å), and is 7.6 Å thick, with its lowest 60% of atoms held. In rev-vdW-DF2 its surface energy is 14% above that of the lowest face that was tried, (111). In rev-vdW-DF2's tests of this slab with Cl, CO and an adatom, a finer k-mesh than the energies' moved an energy of adsorption by up to 0.01 eV (0.6%), a wider cell (where the site was the same) by 0.007 eV (0.4%), and more held layers by 0.02 eV (1.1%), where the percentages are of those energies' mean size.", "method": "Plane-wave PAW DFT in our DFT code. rev-vdW-DF2 made the structures and vibrations, from starts that learned potentials proposed, and r²SCAN+rVV10, optB88-vdW and RPBE are single points on those structures. optB88-vdW is close kin to rev-vdW-DF2, so their agreement shows little. RPBE has no dispersion, so it binds large fragments too weakly, to the slab and to each other. A star marks what is adsorbed. Energies are electronic, with no zero-point energy unless they say so. PET-MAD ran with D3 dispersion. The slab is Rh80, with its lowest 48 atoms held, in a cell of 1.16 nm² by 25 Å, with a dipole correction. Its k-mesh is 2×2 shifted for structures and 3×3 for energies, which are extrapolated from a Gaussian smearing of 0.2 eV. Each energy had a search for lower electronic states. rev-vdW-DF2's also tested for a magnet, and the other methods have spin only where it found one. Each layer is the lowest that was found with every copy whole and touching the slab, and with no atom of the slab over about 1.8 Å from its site. It has to repeat with the cell, so an order that doesn't fit is missed. Copies may not come within bonding distance, of about 1.25 single bonds, except by metal, Si or B atoms, or as bare P. Nothing here tests a layer against breaking up, or against a compound of the film.", "known_errors": ["Against 9 binding energies of H, O and small molecules on Ru, Rh and Ir, derived from measurements, the mean absolute error was 0.33 eV (29% of the mean size) in rev-vdW-DF2, 0.49 (43%) in r²SCAN+rVV10, 0.33 (29%) in optB88-vdW and 0.29 (25%) in RPBE. In rev-vdW-DF2, all of them were too strong. RPBE's error is mostly that of NH₃ and two alkanes, which it binds too weakly or not at all. In rev-vdW-DF2, 7 differences between them of over 0.2 eV (0.61 on average) were 25% off, and 100% had the right sign. So rev-vdW-DF2 missed our pass mark (0.2 eV and 25%, with differences under 50% off and 85% right in sign). Trends between faces are barely tested. No measured case had a halogen, a precursor or a large ligand, or was on Mo or a compound.", "Against the 7 densest layers seen in vacuum on Ru and Rh, the mean absolute error was 0.10 of a layer (17% of the mean size) in rev-vdW-DF2, 0.14 (23%) in r²SCAN+rVV10, 0.10 (17%) in optB88-vdW and 0.08 (14%) in RPBE. Ours end where one more molecule binds by under 30 kT, partly at assumed temperatures, and Cl's and Br's were 56% and 31% too dense in rev-vdW-DF2, though slow sticking may limit the measured ones. Against 2 measured falls of binding with coverage on Ru, the mean absolute error was 0.18 eV (41% of the mean size) in rev-vdW-DF2, 0.15 (34%) in r²SCAN+rVV10, 0.18 (40%) in optB88-vdW and 0.07 (16%) in RPBE. So rev-vdW-DF2 met our pass mark (20% in the layers, and 0.2 eV and 50% in the falls). No measured case was of a large ligand, or on Mo or a compound.", "For 42 random fragments and faces, a search twice as long from another seed differed by 0.010 eV a copy on average over 216 counts (4% of their mean change with coverage), and 0.24 at worst, where no atom of the slab had moved by over 0.8 Å. Where one had, it was 0.037 eV a copy on average over 69 counts (11% of their mean change with coverage), and 0.23 at worst.", "In 54 random cases with no spin in the narrower cells, VASP's r²SCAN+rVV10 gave the changes in a copy's mean energy with coverage within 0.011 eV of this program's on average (2.4% of their mean size), and 0.05 eV at worst."], "search": "At each count the learned potential PET-MAD began 64 to 80 relaxations, of ordered and random arrangements and of changes to the lowest. Another learned potential also ranked the lowest, with short anneals. DFT relaxed up to 4 of each count, and a lower one may exist.", "reaction": "SiH4(g) → Si* + 2 H2(g)", "how_to_read": "A further copy's energy is the mean for those added since the row before. Structures have z from the clean slab's highest atom. Only the last listed copy vibrates, with everything else still, and it needn't be a typical one.", "clean_face_in_rev-vdW-DF2": {"sides_Å": [[10.78, 0.0], [0.0, 10.78]], "repeats_of_its_smallest_cell": 16, "work_function_eV": 5.37, "highest_atoms_Å": "Rh 1.35 1.35 -1.82; Rh 1.35 4.04 -1.82; Rh 1.35 6.74 -1.82; Rh 1.35 9.43 -1.82; Rh 4.04 1.35 -1.82; Rh 4.04 4.04 -1.82; Rh 4.04 6.74 -1.82; Rh 4.04 9.43 -1.82; Rh 6.74 1.35 -1.82; Rh 6.74 4.04 -1.82; Rh 6.74 6.74 -1.82; Rh 6.74 9.43 -1.82; Rh 9.43 1.35 -1.82; Rh 9.43 4.04 -1.82; Rh 9.43 6.74 -1.82; Rh 9.43 9.43 -1.82; Rh 0.00 0.00 0.00; Rh 0.00 2.70 0.00; Rh 0.00 5.39 0.00; Rh 0.00 8.09 0.00; Rh 2.70 0.00 0.00; Rh 2.70 2.70 0.00; Rh 2.70 5.39 0.00; Rh 2.70 8.09 0.00; Rh 5.39 0.00 0.00; Rh 5.39 2.70 0.00; Rh 5.39 5.39 0.00; Rh 5.39 8.09 0.00; Rh 8.09 0.00 0.00; Rh 8.09 2.69 0.00; Rh 8.08 5.39 0.00; Rh 8.09 8.09 0.00"}, "layers": [{"copies": 1, "per_nm²": 0.9, "each_further_copy_eV": {"rev-vdW-DF2": -2.27, "r²SCAN+rVV10": -2.42, "optB88-vdW": -2.12, "RPBE": -1.85, "range": "0.57 eV, 26% of their mean size (0.30 eV without RPBE)", "signs": "agree"}, "in_rev-vdW-DF2": {"copies_by_their_bonds": {"Si to 4 Rh": 1}, "bonds_to_the_slab_Å": {"Si–Rh": "2.34"}, "mean_bader_charge_e": 0.76, "work_function_eV": 5.32, "largest_move_of_a_slab_atom_Å": 0.09, "the_last_copy's_wavenumbers_cm-1": "278 278 279", "structure_Å": "Si 4.04 1.35 1.33"}}, {"copies": 3, "per_nm²": 2.6, "each_further_copy_eV": {"rev-vdW-DF2": -2.25, "r²SCAN+rVV10": -2.4, "optB88-vdW": -2.1, "RPBE": -1.81, "range": "0.59 eV, 28% of their mean size (0.30 eV without RPBE)", "signs": "agree"}, "mean_of_all_copies_eV": {"rev-vdW-DF2": -2.26, "r²SCAN+rVV10": -2.41, "optB88-vdW": -2.1, "RPBE": -1.83}, "in_rev-vdW-DF2": {"copies_by_their_bonds": {"Si to 4 Rh": 3}, "bonds_to_the_slab_Å": {"Si–Rh": "2.34 to 2.35"}, "to_the_nearest_other_copy_Å": "5.39", "mean_bader_charge_e": 0.75, "work_function_eV": 5.2, "largest_move_of_a_slab_atom_Å": 0.08, "the_last_copy's_wavenumbers_cm-1": "276 280 281", "structure_Å": "Si 4.04 1.35 1.36; Si 9.43 1.35 1.33; Si 4.04 6.74 1.33"}}, {"copies": 6, "per_nm²": 5.2, "each_further_copy_eV": {"rev-vdW-DF2": -2.12, "r²SCAN+rVV10": -2.23, "optB88-vdW": -1.96, "RPBE": -1.65, "range": "0.58 eV, 29% of their mean size (0.27 eV without RPBE)", "signs": "agree"}, "mean_of_all_copies_eV": {"rev-vdW-DF2": -2.19, "r²SCAN+rVV10": -2.32, "optB88-vdW": -2.03, "RPBE": -1.74}, "in_rev-vdW-DF2": {"copies_by_their_bonds": {"Si to 4 Rh": 6}, "bonds_to_the_slab_Å": {"Si–Rh": "2.33 to 2.35"}, "to_the_nearest_other_copy_Å": "3.88", "mean_bader_charge_e": 0.76, "work_function_eV": 4.89, "largest_move_of_a_slab_atom_Å": 0.12, "the_last_copy's_wavenumbers_cm-1": "272 272 286", "structure_Å": "Si 4.04 1.35 1.47; Si 9.43 1.35 1.47; Si 6.74 9.34 1.40; Si 1.35 9.34 1.41; Si 1.35 4.13 1.40; Si 6.74 4.13 1.41"}}, {"copies": 9, "per_nm²": 7.7, "each_further_copy_eV": {"rev-vdW-DF2": -1.58, "r²SCAN+rVV10": -1.63, "optB88-vdW": -1.39, "RPBE": -1.17, "range": "0.46 eV, 32% of their mean size (0.24 eV without RPBE)", "signs": "agree"}, "mean_of_all_copies_eV": {"rev-vdW-DF2": -1.98, "r²SCAN+rVV10": -2.09, "optB88-vdW": -1.82, "RPBE": -1.55}, "in_rev-vdW-DF2": {"copies_by_their_bonds": {"Si to 4 Rh": 9}, "bonds_to_the_slab_Å": {"Si–Rh": "2.33 to 2.52"}, "to_the_nearest_other_copy_Å": "2.78 to 3.76", "contacts_of_bonding_length_between_copies": {"Si–Si": 4}, "mean_bader_charge_e": 0.72, "work_function_eV": 4.81, "largest_move_of_a_slab_atom_Å": 0.13, "the_last_copy's_wavenumbers_cm-1": "273 274 281", "structure_Å": "Si 4.12 1.35 1.51; Si 9.36 1.35 1.51; Si 6.74 9.42 1.46; Si 1.35 9.36 1.51; Si 1.35 4.12 1.51; Si 6.74 4.05 1.46; Si 4.05 6.74 1.46; Si 1.35 1.35 1.77; Si 9.43 6.74 1.46"}}, {"copies": 16, "per_nm²": 13.8, "each_further_copy_eV": {"rev-vdW-DF2": -0.54, "r²SCAN+rVV10": -0.56, "optB88-vdW": -0.31, "RPBE": -0.3, "range": "0.26 eV, 61% of their mean size (0.25 eV without RPBE)", "signs": "agree"}, "mean_of_all_copies_eV": {"rev-vdW-DF2": -1.35, "r²SCAN+rVV10": -1.42, "optB88-vdW": -1.16, "RPBE": -1.01}, "in_rev-vdW-DF2": {"copies_by_their_bonds": {"Si to 4 Rh": 14, "Si to 1 Rh": 2}, "bonds_to_the_slab_Å": {"Si–Rh": "2.34 to 2.77"}, "to_the_nearest_other_copy_Å": "2.45 to 2.62", "contacts_of_bonding_length_between_copies": {"Si–Si": 32}, "mean_bader_charge_e": 0.5, "work_function_eV": 4.94, "largest_move_of_a_slab_atom_Å": 0.26, "the_last_copy_is_bonded": "Si to 1 Rh", "the_last_copy's_wavenumbers_cm-1": "221 223 253", "structure_Å": "Si 6.65 4.09 1.91; Si 6.84 1.44 1.68; Si 9.36 3.93 1.68; Si 6.59 6.71 1.73; Si 4.06 4.17 1.69; Si 9.57 1.32 1.73; Si 9.33 6.83 1.68; Si 3.91 1.41 1.61; Si 5.35 0.00 3.01; Si 1.42 3.93 1.61; Si 6.81 9.32 1.68; Si 9.52 -1.30 1.91; Si 1.48 6.79 1.61; Si 3.97 9.31 1.61; Si 1.33 9.56 1.69; Si 10.82 5.39 3.01"}}, {"copies": 19, "per_nm²": 16.3, "each_further_copy_eV": {"rev-vdW-DF2": -0.25, "r²SCAN+rVV10": -0.3, "optB88-vdW": -0.02, "RPBE": -0.04, "range": "0.28 eV, 184% of their mean size (0.28 eV without RPBE)", "signs": "too near zero to tell"}, "mean_of_all_copies_eV": {"rev-vdW-DF2": -1.18, "r²SCAN+rVV10": -1.24, "optB88-vdW": -0.98, "RPBE": -0.85}, "in_rev-vdW-DF2": {"copies_by_their_bonds": {"Si to 4 Rh": 16, "Si to 1 Rh": 3}, "bonds_to_the_slab_Å": {"Si–Rh": "2.41 to 2.82"}, "to_the_nearest_other_copy_Å": "2.46 to 2.48", "contacts_of_bonding_length_between_copies": {"Si–Si": 44}, "mean_bader_charge_e": 0.42, "work_function_eV": 4.84, "largest_move_of_a_slab_atom_Å": 0.59, "the_last_copy_is_bonded": "Si to 1 Rh", "the_last_copy's_wavenumbers_cm-1": "214 218 243", "structure_Å": "Si 1.45 3.94 1.85; Si 3.93 6.81 1.73; Si 6.85 3.97 1.73; Si 1.42 1.46 1.73; Si 6.82 1.43 1.72; Si 1.45 6.84 1.85; Si 6.85 6.81 1.73; Si 3.96 9.35 1.72; Si 9.33 3.94 1.85; Si 9.36 1.46 1.73; Si 1.42 9.32 1.73; Si 6.82 9.35 1.72; Si 9.33 6.84 1.85; Si 9.36 9.32 1.73; Si 3.96 1.43 1.72; Si 3.93 3.97 1.73; Si 5.39 0.00 3.13; Si 5.39 5.39 3.12; Si 10.78 0.00 3.12"}}, {"copies": 20, "per_nm²": 17.2, "each_further_copy_eV": {"rev-vdW-DF2": -0.43, "r²SCAN+rVV10": -0.55, "optB88-vdW": -0.21, "RPBE": -0.19, "range": "0.36 eV, 104% of their mean size (0.34 eV without RPBE)", "signs": "agree"}, "mean_of_all_copies_eV": {"rev-vdW-DF2": -1.14, "r²SCAN+rVV10": -1.21, "optB88-vdW": -0.94, "RPBE": -0.82}, "in_rev-vdW-DF2": {"copies_by_their_bonds": {"Si to 4 Rh": 16, "Si to 1 Rh": 4}, "bonds_to_the_slab_Å": {"Si–Rh": "2.43 to 2.83"}, "to_the_nearest_other_copy_Å": "2.46", "contacts_of_bonding_length_between_copies": {"Si–Si": 48}, "mean_bader_charge_e": 0.42, "work_function_eV": 4.72, "largest_move_of_a_slab_atom_Å": 0.31, "the_last_copy_is_bonded": "Si to 4 Rh", "the_last_copy's_wavenumbers_cm-1": "224 283 317", "structure_Å": "Si 5.39 5.39 3.14; Si 6.82 1.43 1.74; Si 9.35 3.96 1.74; Si 6.82 6.82 1.74; Si 3.96 3.96 1.74; Si 9.35 1.43 1.74; Si 9.35 6.82 1.74; Si 3.96 1.43 1.74; Si 3.96 6.82 1.74; Si 5.39 0.00 3.14; Si 1.43 3.96 1.74; Si 6.82 9.35 1.74; Si 10.78 0.00 3.14; Si 9.35 9.35 1.74; Si 1.43 1.43 1.74; Si 1.43 6.82 1.74; Si 3.96 9.35 1.74; Si 1.43 9.35 1.74; Si 10.78 5.39 3.14; Si 6.82 3.96 1.74"}}], "denser_layers": "With 22 copies DFT's relaxations left no such layer: a copy rose out of contact with the slab (7 starts). So the last row is where the search ended, and a real layer may saturate before or after it.", "lower_structures": ["In rev-vdW-DF2, with 19 in the cell, a start in which a copy rose out of contact with the slab ended 0.20 eV a cell lower, so that layer is at best metastable."], "whether_the_methods_agree_on_further_copies": {"margin_eV": 0.05, "on_each_member's_sign": {"agree": 6, "disagree": 0, "too_close_to_tell": 1}, "on_each_pair's_order": {"agree": 19, "disagree": 0, "too_close_to_tell": 2}}, "run_times": ["a search for a fragment's layers with the learned potential PET-MAD (107 atoms): 2,121 s on 16 vCPUs (AMD EPYC).", "anneals by molecular dynamics, and relaxations with a learned potential, and not DFT, 10 runs (81 to 106 atoms): 99 to 155 s each on one shared H100.", "relaxations with a learned potential, and not DFT, 10 runs (81 to 106 atoms): 1 to 2 s each on one shared H100.", "rev-vdW-DF2 relaxation of a slab in our DFT code, 38 runs (80 to 106 atoms): 47 to 771 s each on 16 vCPUs (AMD EPYC, Intel Xeon).", "rev-vdW-DF2 single point on a slab in our DFT code, with a search for lower electronic states, 9 runs (80 to 100 atoms): 36 to 786 s each on 16 vCPUs (AMD EPYC, Intel Xeon).", "r²SCAN+rVV10 single point on a slab in our DFT code, with a search for lower electronic states, 8 runs (80 to 100 atoms): 157 to 620 s each on 16 vCPUs (AMD EPYC, Intel Xeon).", "optB88-vdW single point on a slab in our DFT code, with a search for lower electronic states, 8 runs (80 to 100 atoms): 42 to 173 s each on 16 vCPUs (AMD EPYC, Intel Xeon).", "RPBE single point on a slab in our DFT code, with a search for lower electronic states, 8 runs (80 to 100 atoms): 54 to 153 s each on 16 vCPUs (AMD EPYC, Intel Xeon).", "rev-vdW-DF2 force constants of an adsorbate by finite differences in our DFT code, 7 runs (81 to 100 atoms): 112 to 267 s each on 16 vCPUs (AMD EPYC, Intel Xeon)."]}